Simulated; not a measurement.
{"formula": "Co21Ge2B6", "space_group": "Fm-3m", "property": "phonon-limited electrical resistivity", "method": {"name": "An attempt at harmonic phonons and their coupling to each spin's electrons by linear response in PBEsol, without spin–orbit coupling, and then at the Boltzmann equation with the spins held as they came out, whose result our own script scales to the converged plasma energies", "program": "dft", "known_error": "It leaves out magnons and disorder of the spins, and in our tests it gave 0.24 to 0.79 times the measured resistivities of seven magnets that are ordered at 300 K, and Fe's current a polarisation of 21%, against 77% measured in a film (arXiv:2412.20531). Those runs had passed the checks that this one failed."}, "notes": ["Magnons and disorder of the spins are left out. They add to the resistivity and mix the two spins' currents, the more so the nearer the ordering temperature is, which isn't calculated here.", "These numbers are for spins that are held in order, which can itself make directions differ. If the real crystal orders only below 300 K, or not at all, then at 300 K its current isn't polarised, and any disordered moments may scatter more than the phonons do.", "It's in PBEsol since we don't run r²SCAN's linear response on magnets.", "The remaining notes are on the crystal's structure and ground state.", "r²SCAN puts the magnetic metals Cr, Fe and Co too low in energy beside many of their compounds, so one that has been made can seem unstable, most of all where that element is among its competing phases.", "r²SCAN can give a metal moments that are too large, or that the real one lacks, and can choose the wrong order."], "caution": "Some of these results are doubtful; see the notes after them.", "values": {"resistivity_300K_microohm_cm": null}, "structure": {"cell": {"a": 10.384}, "sites": [["Co", "4a", 0, 0, 0], ["Co", "32f", 0.3802, 0.3802, 0.3802], ["Co", "48h", 0, 0.1698, 0.1698], ["Ge", "8c", 0.25, 0.25, 0.25], ["B", "24e", 0.2788, 0, 0]], "relaxed_in": "r²SCAN", "starting_structure": "a calculated one from the Materials Project"}, "ground_state": {"method": "r²SCAN", "program": "dft", "energy_above_hull_meV_per_atom": 27, "magnetic_order": "ferromagnetic"}, "notes_on_the_results": {"notes": ["No value is given. Its Fermi surface has features that are too fine for the mesh. There were 2 runs, in which the phonons' mesh, the k-points and the Fermi surface's mesh stood for supercells of the following widths. At 15, 29 and 87 Å, the Fermi surface wasn't well resolved. At 15, 29 and 117 Å, the same happened. No larger mesh was tried, by our limits on a calculation's memory and time.", "The run's numbers follow all the same. They may be far off.", "The DFT code relaxed the crystal again in PBEsol, starting from the ground state's magnetic order, where its volume is 2.2% smaller. The moments within its atoms' spheres are 27% below the ground state's, and its net moment is 18.90 μB per formula unit, against the ground state's 24.79. Linear response gave its harmonic phonons and their coupling to each spin's electrons, on a mesh that stands for a supercell 15 Å wide.", "With the spins held as they came out, the Boltzmann equation gives a perfect crystal 57.1 μΩ cm from phonons at 300 K. The mean free path, weighted by the current, is 6.66 nm.", "Carriers, in PBEsol: those of the majority spin have a plasma energy of 1.78 eV and 0.35 states per eV per atom, with λ = 0.28 and λ_tr = 0.27. Those of the minority have a plasma energy of 1.18 eV and 1.27 states per eV per atom, with λ = 0.90 and λ_tr = 0.91. λ_tr counts each collision by how much it turns the current.", "By Ziman's formula, each spin's conductivity goes as its plasma energy squared over λ_tr. If only phonons scatter, and no collision flips a spin, the current's spin polarisation is then +76%.", "By Drude's formula, the resistivity is scaled from the plasma energies on the Fermi surface's mesh to the converged ones. On half as many points along each axis of that mesh, it differs by 4%. For a spin that carries much of the current, the density of states on the mesh for the Fermi surface is 18% above the converged one, so λ is probably about as much too high. These numbers are from the run at 15, 29 and 117 Å."]}, "run_times": {"this_property": ["PBEsol single point (29 atoms, 3×3×3 k-mesh, spin-polarised): 13 s on 4 vCPUs (AMD EPYC).", "PBEsol single point (29 atoms, 7×7×7 k-mesh, spin-polarised): 19 s on 16 vCPUs (AMD EPYC).", "PBEsol relaxation (29 atoms, 5×5×5 k-mesh, spin-polarised, 7 steps): 24 s on 16 vCPUs (AMD EPYC).", "PBEsol DFPT electron–phonon coupling with its ground state and Boltzmann resistivity, 2 runs (29 atoms, 4×4×4 k-mesh, 2×2×2 q-mesh, spin-polarised): 5.2 h (12×12×12 fine k- and q-mesh) and 10 h (16×16×16 fine k- and q-mesh) on 60 vCPUs.", "Together these used 926 vCPU-hours."]}}